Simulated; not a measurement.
{"step": "NH2N* → NHN* + H*", "face": "β-Mo₂N(001)", "about": "Part of a network of reactions for the thermal atomic layer deposition of Mo2N on itself. The slab was cut from the crystal at rev-vdW-DF2's lattice (a = 4.244, c = 7.987 Å), and is 10.3 Å thick, with its lowest 67% of atoms held and Mo and N outermost. In rev-vdW-DF2 it had the lowest surface energy of 12 endings with the film's own formula, of 8 low-index faces that aren't polar, each in its smallest cell. In rev-vdW-DF2's tests of this slab with Cl, CO and an adatom, a finer k-mesh than the energies' moved an energy of adsorption by up to 0.03 eV (1.3%), a wider cell (where the site was the same) by 0.01 eV (0.4%), and more held layers by 0.01 eV (0.6%), where the percentages are of those energies' mean size. In rev-vdW-DF2 3.5% of the bulk crystal's phonon modes are imaginary, down to 125i cm⁻¹, so it may distort, though this slab didn't. By that functional's static energies this ending would take up more N wherever the film is stable, so a lone fragment here binds to a face that would probably be partly covered. Vibrations are taken on a rigid slab, so by the reduced mass the stretch of a bond to one of its N, other than H's, can be a quarter or more too low. The film is taken to be this form of the crystal, though it may grow in another, or be amorphous.", "method": "Plane-wave PAW DFT in our DFT code. rev-vdW-DF2 made the structures and vibrations, from starts that learned potentials proposed, and r²SCAN+rVV10, optB88-vdW and RPBE are single points on those structures. optB88-vdW is close kin to rev-vdW-DF2, so their agreement shows little, and RPBE has no dispersion, so it binds large fragments too weakly. A star marks what is adsorbed. Each fragment is alone in its cell on a clean face, where a film that grows is crowded and rough. Energies are electronic, with no zero-point energy unless they say so. The slab is Mo72N36, with its lowest 72 atoms held, in a cell of 1.08 nm² by 25 Å, with a dipole correction. Its k-mesh is 2×2 shifted for structures and 3×3 shifted for energies, which are extrapolated from a Gaussian smearing of 0.2 eV. Each energy had a search for lower electronic states. rev-vdW-DF2's also tested for a magnet, and the other methods have spin only where it found one. Wavenumbers are with the slab held still, so by the reduced mass the stretch of a bond to one of its atoms is too low, by up to about half where that atom is much the lighter. Reactants and products are each at their lowest found, and apart, from runs that aren't among those timed here. Atoms count as bonded within 1.22 times the sum of their covalent radii plus 0.1 Å, and hollows of different stacking aren't told apart.", "search": "The learned potential PET-MAD began 18 scans and 40 guesses with the bonds half made, and refined the lowest, which it also tried at 24 other places. Another learned potential climbed from 32 copies of the lowest tops. DFT tried 2 of the lowest paths, and a lower one may exist. Moves between sites and conformers are taken to be faster than the step. One calculator jumped between all these structures, which is the likely cause of any warning on its trajectory's energy.", "known_errors": ["Against 15 barriers of small molecules on Ru, Rh, Ir and NiAl, derived from measurements (three are those of functionals that match molecular beams, one of them RPBE), the mean absolute error was 0.41 eV (46% of the mean size) in rev-vdW-DF2, 0.50 (55%) in r²SCAN+rVV10, 0.35 (39%) in optB88-vdW and 0.16 (18%) in RPBE. On average rev-vdW-DF2 put the 7 from the gas 0.56 eV (77%) too low, the 5 splittings on the surface 0.29 eV (31%) too low and the 3 recombinations 0.28 eV (22%) too high. In rev-vdW-DF2, 29 differences between them of over 0.2 eV (0.87 on average) were 58% off, and 86% had the right sign. So rev-vdW-DF2 missed our pass mark (0.2 eV and 25%, with differences under 50% off and 85% right in sign). RPBE met it. Trends between faces are barely tested. No measured case had a halogen, a precursor or a large ligand, or was on Mo or a silicide.", "A random 162 steps were searched again on PET-MAD alone, about three times as hard and from another seed. In rev-vdW-DF2 its top was over 0.1 eV lower (about 14% of a typical barrier) in 24, and that much higher in 11. Only 10 of the lower ones were converged saddles that lead to the products, and those were at most 0.5 eV lower.", "As a test of the program alone, VASP made r²SCAN+rVV10 single points on the same structures for 1099 steps of smaller fragments without spin. Its barriers differed from our DFT code's by a mean 0.004 eV (0.6% of their mean size), and by at most 0.03."], "outcome": "The top is a saddle that was converged on DFT's forces, with a negative curvature along its mode. DFT relaxations from its two sides gave the structures before and after it. Those could stop at 0.05 eV/Å, so either may be a shelf and no true minimum.", "top_above_the_reactants_eV": {"rev-vdW-DF2": 0.76, "r²SCAN+rVV10": 0.8, "optB88-vdW": 0.76, "RPBE": 0.83, "range": "0.07 eV, 9% of their mean size (0.04 eV without RPBE)"}, "reaction_energy_eV": {"rev-vdW-DF2": -0.71, "r²SCAN+rVV10": -0.7, "optB88-vdW": -0.67, "RPBE": -0.58, "range": "0.13 eV, 20% of their mean size (0.04 eV without RPBE)", "signs": "agree"}, "rates": {"about": "By transition-state theory, at kT/h over the highest in free energy of the top and the two sides, with no tunnelling, diffusion or count of equivalent paths. Where two fragments meet, a constant is per site, and is to be multiplied by both coverages. The adsorbate's atoms vibrate harmonically on a rigid slab, with imaginary modes and those under 50 cm⁻¹ raised to that, which understates the entropy of what is loosely bound.", "°C": [200, 300, 400], "forward": {"rev-vdW-DF2_zero_point_change_to_the_top_eV": -0.17, "rev-vdW-DF2_prefactor_over_the_top_at_300_°C_per_s": "5.2e+12", "log10_rate_constant_per_s": {"rev-vdW-DF2": [6.4, 7.5, 8.3], "r²SCAN+rVV10": [5.9, 7.1, 8.0], "optB88-vdW": [6.3, 7.5, 8.3], "RPBE": [5.6, 6.9, 7.8], "range": [0.8, 0.6, 0.5], "range_without_RPBE": [0.5, 0.4, 0.3]}}, "backward": {"rev-vdW-DF2_zero_point_change_to_the_top_eV": 0.04, "rev-vdW-DF2_prefactor_over_the_top_at_300_°C_per_s": "8.1e+12", "log10_rate_constant_per_s": {"rev-vdW-DF2": [-3.1, -0.3, 1.7], "r²SCAN+rVV10": [-3.4, -0.6, 1.4], "optB88-vdW": [-2.7, 0.0, 1.9], "RPBE": [-2.6, 0.1, 2.0], "range": [0.8, 0.7, 0.6], "range_without_RPBE": [0.7, 0.6, 0.5]}}}, "in_rev-vdW-DF2": {"apart": {"NH2N*": "N to 3 Mo; N to 1 Mo", "H*": "H to 4 Mo", "NHN*": "N to 2 Mo (×2)"}, "along_the_path": {"before": {"eV_against_the_top_on_the_structures_mesh": -0.7, "parting_N2–H4_Å": 1.03, "bonded": "N to 2 Mo; N to 1 Mo"}, "top": {"eV_against_the_top_on_the_structures_mesh": 0.0, "parting_N2–H4_Å": 1.37, "bonded": "N to 2 Mo (×2); H to 1 Mo"}, "after": {"eV_against_the_top_on_the_structures_mesh": -1.37, "parting_N2–H4_Å": 3.25, "bonded": "N to 2 Mo (×2); H to 2 Mo"}}, "at_the_top": {"bonds_to_the_slab_Å": {"N1–Mo(s)": [2.06, 2.07], "N2–Mo(s)": [2.2, 2.44], "H4–Mo(s)": [1.85]}, "own_bonds_Å": {"N1–N2": 1.42, "N2–H3": 1.03}, "bader_charge_e": -1.03, "bader_charges_e": {"N1": -0.74, "N2": -0.68, "H3": 0.39, "H4": 0.01}, "work_function_eV": {"clean": 4.15, "with_it": 3.99}, "d_band_centre_of_the_bonded_atoms_when_clean_eV": -0.3, "largest_move_of_a_slab_atom_Å": 0.16, "wavenumbers_cm-1": "1205i 273 303 410 473 486 827 846 972 1212 1606 3268", "structure_Å": "N1 0.00 0.00 1.13; N2 -1.40 0.10 1.34; H3 -1.59 0.34 2.33; H4 -2.05 -1.09 1.49; Mo(s) 0.69 1.36 -0.25; Mo(s) 0.63 -1.45 -0.21; Mo(s) -2.25 -1.49 -0.30; Mo(s) -2.21 1.39 -0.24"}}, "run_times": ["a search for a fragment's poses with the learned potential PET-MAD (112 atoms): 239 s on 16 vCPUs (Intel Xeon).", "a search for a step's saddles with the learned potential PET-MAD (112 atoms): 1,943 s on 16 vCPUs (Intel Xeon).", "rev-vdW-DF2 search for a saddle and its ends in our DFT code, with the learned potential PET-MAD choosing the steps (112 atoms): 1,559 s on 16 vCPUs (Intel Xeon).", "rev-vdW-DF2 relaxation of a slab in our DFT code (108 atoms): 56 s on 16 vCPUs (AMD EPYC).", "rev-vdW-DF2 single point on a slab in our DFT code, with a search for lower electronic states, 3 runs (108 to 112 atoms): 35 to 514 s each on 16 vCPUs (AMD EPYC, Intel Xeon).", "r²SCAN+rVV10 single point on a slab in our DFT code, with a search for lower electronic states, 2 runs (108 to 112 atoms): 283 to 332 s each on 16 vCPUs (Intel Xeon).", "optB88-vdW single point on a slab in our DFT code, with a search for lower electronic states, 2 runs (108 to 112 atoms): 121 to 247 s each on 16 vCPUs (AMD EPYC, Intel Xeon).", "RPBE single point on a slab in our DFT code, with a search for lower electronic states, 2 runs (108 to 112 atoms): 107 to 180 s each on 16 vCPUs (Intel Xeon).", "searches for saddles and their ends with a learned potential, and not DFT (112 atoms): 22 s on one shared H100.", "rev-vdW-DF2 force constants of an adsorbate by finite differences in our DFT code (112 atoms): 1,050 s on 16 vCPUs (Intel Xeon)."]}